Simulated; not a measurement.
{"formula": "VCoNi2", "space_group": "Amm2", "property": "Bader charges", "method": {"name": "r²SCAN, with Bader's analysis of the density", "program": "our DFT code", "known_error": "In our tests on over 100 crystals, our DFT code's and VASP's mean charges of an element differed by 0.01 e in the median, and by about 0.3 e at most, in perchlorates, where our DFT code's match a calculation with all the electrons."}, "notes": ["Sites are numbered by element in the order of the structure's list, and are given only where an element's atoms differ by 0.05 e or more.", "A Bader charge is not an oxidation state: in a salt it's usually smaller, and in an alloy it also counts how the atoms share the space.", "Our own script averages the atoms' charges, and gives any maximum of the density on a bond between two like atoms of a non-metal or metalloid to those atoms.", "Electrons between the atoms, as in an electride, count as an atom's unless the density has a maximum there.", "The remaining notes are on the crystal's structure and ground state.", "r²SCAN puts the magnetic metals Cr, Fe and Co too low in energy beside many of their compounds, so one that has been made can seem unstable, most of all where that element is among its competing phases.", "r²SCAN can give a metal moments that are too large, or that the real one lacks, and can choose the wrong order."], "structure": {"cell": {"a": 4.06, "b": 4.999, "c": 8.59}, "sites": [["V", "2a", 0, 0, 0], ["V", "2b", 0.5, 0, 0.3282], ["Co", "4d", 0, 0.2461, 0.7471], ["Ni", "2a", 0, 0, 0.4997], ["Ni", "2b", 0.5, 0, 0.8295], ["Ni", "4e", 0.5, 0.247, 0.581]], "relaxed_in": "r²SCAN", "starting_structure": "a guess, made by putting other elements into another crystal's structure, and relaxing or resizing it with learned potentials"}, "values": {"mean_charges_e": {"V": 1.14, "Co": -0.29, "Ni": -0.43}, "charges_of_unlike_sites_e": {"Ni1": -0.46, "Ni2": -0.44, "Ni3": -0.4}, "mean_basin_volumes_Å3": {"V": 9.1, "Co": 11.4, "Ni": 11.5}}, "ground_state": {"method": "r²SCAN", "program": "our DFT code", "energy_above_hull_meV_per_atom": 23, "magnetic_order": "antiferromagnetic"}, "run_times": {"this_property": ["Our DFT code, r²SCAN single point with Bader charges (16 atoms, 480 k-points, spin-polarised): 1.9 min on 16 vCPUs (AMD EPYC)."]}}